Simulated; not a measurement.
{"formula": "CsVP2S7", "space_group": "C2", "property": "phonon spectrum", "method": {"name": "harmonic phonons by finite displacements in r²SCAN", "program": "The DFT code for the forces and phonopy 4.13 for the dynamical matrices, with our own scripts for the force constants, their interpolation and the sums", "known_error": "In our tests of r²SCAN on magnetic insulators, mostly with a U, the highest optical frequency at Γ, without any longitudinal shift, was typically 1% from the measured one and at worst 35% (17 crystals), and the entropy, which lacks the spins' part, up to 22% too low (4). Those tests had phonopy's usual interpolation, and not this one, which hasn't been tested against measurement. It's least sure for the softest sound waves, which it can make too stiff or too soft, and so for the displacements, above all in layers, chains or molecules."}, "notes": ["The force constants are from frozen waves at 6 distinct wavevectors, on a superlattice that is at least 12 Å across.", "The LO–TO splitting is from Born charges and ε∞ found by perturbation theory with PBEsol+U, on the crystal as relaxed in PBEsol+U, with a U of 2.4 eV on V, so the longitudinal modes and the highest frequency are less sure than the rest.", "The optical frequencies at Γ are without the shift of the longitudinal modes.", "The sums over the modes are given whether or not the crystal survives to each temperature, and leave out anharmonicity, thermal expansion and the spins' part.", "An instability between the calculated wavevectors could be missed, as could a weak one to a uniform strain.", "The Debye temperature is that of a Debye spectrum with the same mean frequency, and can lie far from the usual one, which rests on the sound waves.", "Wavevectors q are in the reciprocal axes of the conventional cell.", "The remaining notes are on the crystal's structure and ground state.", "r²SCAN can choose the wrong magnetic order, or give one to a crystal that really has none."], "caution": "The crystal's structure or ground state is in some doubt; see the notes after the results.", "structure": {"cell": {"a": 8.649, "b": 9.667, "c": 6.937, "beta": 97.58}, "sites": [["Cs", "2a", 0, 0, 0], ["V", "2b", 0, 0.6051, 0.5], ["P", "4c", 0.1977, 0.2492, 0.5785], ["S", "2b", 0, 0.1166, 0.5], ["S", "4c", 0.132, 0.4215, 0.7095], ["S", "4c", 0.1614, 0.6317, 0.2326], ["S", "4c", 0.1895, 0.7666, 0.6596]], "relaxed_in": "r²SCAN", "starting_structure": "a measured one from the Crystallography Open Database"}, "values": {"has_imaginary_modes": false, "highest_frequency_cm-1": 625, "optical_frequencies_at_gamma_cm-1": [30, 32, 57, 80, 98, 110, 117, 121, 158, 160, 170, 194, 204, 204, 224, 246, 250, 251, 267, 300, 307, 323, 386, 398, 452, 521, 576, 580, 592, 594], "highest_longitudinal_frequency_at_gamma_cm-1": 618, "frequencies_at_zone_boundary_cm-1": {"q = (0, 0, 1/2)": [18, 20, 30, 38, 49, 66, 78, 88, 110, 117, 120, 157, 160, 170, 194, 204, 205, 224, 248, 249, 252, 267, 300, 308, 324, 386, 398, 452, 520, 577, 581, 591, 602], "q = (1, 0, 1/2)": [21, 44, 45, 54, 72, 76, 90, 97, 124, 126, 133, 134, 161, 178, 185, 202, 220, 232, 246, 251, 272, 287, 295, 295, 314, 387, 397, 451, 521, 577, 584, 593, 617], "q = (1/2, 1/2, 1/2)": [25, 36, 45, 50, 60, 77, 88, 104, 112, 120, 131, 136, 158, 174, 188, 207, 209, 211, 246, 259, 264, 289, 295, 307, 320, 391, 398, 454, 522, 579, 584, 592, 611], "q = (1/2, 1/2, 0)": [28, 39, 44, 48, 54, 78, 90, 105, 114, 119, 131, 136, 159, 173, 187, 207, 209, 211, 247, 259, 265, 290, 295, 309, 320, 394, 398, 456, 523, 579, 584, 589, 614], "q = (1, 0, 0)": [32, 38, 44, 49, 68, 78, 90, 98, 122, 126, 134, 135, 160, 178, 185, 202, 218, 232, 247, 252, 272, 287, 295, 296, 316, 388, 398, 451, 523, 574, 585, 586, 625]}, "dispersion_cm-1": {"(ζ, 0, 0)": {"ζ = 0": [0, 0, 0, 30, 32, 57, 85, 99, 110, 121, 126, 158, 160, 170, 199, 204, 205, 224, 250, 251, 252, 297, 300, 307, 323, 398, 399, 461, 521, 576, 590, 592, 602], "ζ = 1/2*": [26, 39, 41, 51, 62, 84, 93, 107, 115, 117, 120, 139, 155, 175, 188, 201, 207, 223, 248, 254, 272, 287, 299, 306, 318, 394, 400, 458, 523, 576, 581, 595, 611], "ζ = 1": [32, 38, 44, 49, 68, 78, 90, 98, 122, 126, 134, 135, 160, 178, 185, 202, 218, 232, 247, 252, 272, 287, 295, 296, 316, 388, 398, 451, 523, 574, 585, 586, 625]}, "(0, ζ, 0)": {"ζ = 0": [0, 0, 0, 30, 36, 57, 80, 98, 110, 117, 121, 158, 160, 176, 193, 204, 205, 224, 246, 250, 266, 267, 303, 310, 323, 386, 398, 452, 524, 576, 580, 594, 618], "ζ = 1/2*": [24, 31, 33, 43, 62, 66, 87, 110, 111, 116, 128, 142, 157, 177, 186, 203, 220, 226, 248, 253, 260, 276, 299, 314, 314, 387, 399, 452, 524, 577, 580, 590, 620], "ζ = 1": [32, 38, 44, 49, 68, 78, 90, 98, 122, 126, 134, 135, 160, 178, 185, 202, 218, 232, 247, 252, 272, 287, 295, 296, 316, 388, 398, 451, 523, 574, 585, 586, 625]}, "(0, 0, ζ)": {"ζ = 0": [0, 0, 0, 32, 36, 57, 80, 103, 110, 117, 121, 158, 160, 170, 193, 204, 205, 224, 246, 250, 251, 267, 300, 307, 324, 386, 398, 453, 521, 576, 580, 592, 602], "ζ = 1/4*": [11, 18, 24, 33, 46, 56, 81, 97, 110, 117, 121, 157, 160, 170, 194, 204, 205, 224, 247, 249, 252, 267, 300, 307, 324, 386, 398, 452, 521, 577, 581, 592, 602], "ζ = 1/2": [18, 20, 30, 38, 49, 66, 78, 88, 110, 117, 120, 157, 160, 170, 194, 204, 205, 224, 248, 249, 252, 267, 300, 308, 324, 386, 398, 452, 520, 577, 581, 591, 602]}}, "density_of_states": {"bin_width_cm-1": 40, "percent_of_modes": [6, 11, 12, 8, 8, 9, 10, 11, 1, 6, 0, 3, 0, 3, 9, 3]}, "mean_frequency_cm-1": 249, "mean_frequency_by_element_cm-1": {"Cs": 45, "V": 204, "P": 398, "S": 243}, "debye_temperature_of_the_mean_frequency_K": 479, "widest_gap_cm-1": 62, "branch_groups": [{"branches": 18, "range_cm-1": [0, 232], "kinetic_energy_percent": {"S": 64, "Cs": 17}}, {"branches": 7, "range_cm-1": [242, 324], "kinetic_energy_percent": {"S": 72, "V": 18}}, {"branches": 2, "range_cm-1": [386, 400], "kinetic_energy_percent": {"S": 84, "P": 15}}, {"branches": 1, "range_cm-1": [451, 461], "kinetic_energy_percent": {"S": 71, "P": 28}}, {"branches": 1, "range_cm-1": [520, 524], "kinetic_energy_percent": {"P": 55, "S": 45}}, {"branches": 4, "range_cm-1": [574, 625], "kinetic_energy_percent": {"P": 60, "S": 39}}], "zero_point_energy_meV_per_atom": 46.4, "vibrational_free_energy_meV_per_atom": {"50 K": 45, "100 K": 41, "200 K": 24, "298 K": -3, "600 K": -124, "1000 K": -343}, "vibrational_entropy_J_per_K_mol_atoms": {"50 K": 4.8, "100 K": 11.2, "200 K": 22.0, "298 K": 30.0, "600 K": 46.0, "1000 K": 58.4}, "isochoric_heat_capacity_J_per_K_mol_atoms": {"50 K": 6.5, "100 K": 12.3, "200 K": 18.6, "298 K": 21.4, "600 K": 23.9, "1000 K": 24.6}, "isochoric_specific_heat_at_298_K_J_per_g_K": 0.5, "mean_on_site_force_constant_N_per_m": {"Cs": 20, "V": 154, "P": 362, "S": 155}, "rms_displacement_along_one_axis_at_298_K_Å": {"Cs": 0.21, "V": 0.129, "P": 0.123, "S": 0.146}, "rms_displacement_along_one_axis_at_0_K_Å": {"Cs": 0.058, "V": 0.05, "P": 0.051, "S": 0.06}, "rms_displacement_by_axis_at_298_K_Å": {"Cs": {"a": 0.168, "b": 0.277, "c": 0.164}, "V": {"a": 0.108, "b": 0.116, "c": 0.154}, "P": {"a": 0.103, "b": 0.114, "c": 0.146}, "S": {"a": 0.135, "b": 0.14, "c": 0.162}}}, "ground_state": {"method": "r²SCAN", "program": "dft", "energy_above_hull_meV_per_atom": 0, "magnetic_order": "antiferromagnetic"}, "notes_on_the_results": {"notes": ["For the interpolation, each force constant, apart from the dipoles' part, which is summed by Ewald's method, is shared among its pair's periodic images, with weights that fall as the seventh power of their distance, and the shares are then adjusted to meet Born and Huang's conditions of rotational invariance and zero stress. That leaves the modes at the superlattice's own wavevectors as they were calculated.", "The zone's boundary is listed only where a wave doubles the cell. The softest mode there has 64% of its kinetic energy on S, 18% on P and 15% on V, and moves the atoms mostly along b.", "The forces are those of its calculated antiferromagnetic order at 0 K.", "The dispersion's lines are in the reciprocal axes of the conventional cell, and run from Γ up to the wave that doubles the primitive cell. A point with * is interpolated, which is least sure for the lowest branches, and can make a real mode imaginary, or an imaginary one real. At ζ = 0 the longitudinal modes have their shift for that direction.", "The remaining notes are on the crystal's structure and ground state.", "Its volume ends 5% larger than in the measured structure from which it began, which is beyond the usual error.", "Without a U, the gap in r²SCAN of a compound with moments on an open d shell can be several times too narrow."]}, "run_times": {"this_property": ["r²SCAN single point, 155 runs (spin-polarised): from 36 s (22 atoms, 120 k-points) to 2.4 min (44 atoms, 60 k-points) on 16 vCPUs (AMD EPYC), summing to 3.5 h.", "PBEsol+U single point, 4 runs (22 atoms, spin-polarised): from 13 s (12 k-points, light settings) to 25 s (20 k-points) on 4 vCPUs (AMD EPYC), summing to 73 s.", "PBEsol+U single point (22 atoms, 72 k-points, spin-polarised): 20 s on 16 vCPUs (AMD EPYC).", "PBEsol+U search for the lowest filling of the orbitals, 2 runs (22 atoms, 6 k-points, spin-polarised, light settings): 10 to 47 s each on 4 vCPUs (AMD EPYC).", "PBEsol+U relaxation (22 atoms, 20 k-points, spin-polarised, 8 steps): 28 s on 16 vCPUs (AMD EPYC).", "PBEsol+U single point with band energies, 2 runs (22 atoms, 72 k-points, spin-polarised): 24 s (bands at 26 k-points) and 51 s (bands at 68 k-points) on 16 vCPUs (AMD EPYC).", "PBEsol+U DFPT permittivity and Born charges with their ground state (22 atoms, 40 k-points, further k-points of its own for the field's response, spin-polarised): 1.8 min on 16 vCPUs (AMD EPYC).", "phonopy, phonon spectrum and thermal properties from given force constants (11 atoms): 3 s on 4 vCPUs (AMD EPYC).", "phonopy, phonon spectrum and thermal properties from given force constants (11 atoms): 14 s on 1 vCPU (Intel Xeon).", "phonopy, phonon density of states from given force constants (11 atoms): 4 s on 1 vCPU (Intel Xeon).", "phonopy, phonon dispersion from given force constants (11 atoms): 1 s on 1 vCPU (Intel Xeon).", "Together these used 57 vCPU-hours."]}}